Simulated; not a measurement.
{"formula": "Ti3TaW", "space_group": "C2/m", "property": "electric field gradients and quadrupole couplings", "method": {"name": "r²SCAN", "program": "dft", "known_error": "In our tests on 74 crystals, 83 quadrupole couplings of various elements lay typically 10% from the measured ones, and within 25% four times in five, though small ones can be far off."}, "notes": ["The gradients are for atoms at rest. Vzz is the tensor's principal value of largest size. A coupling is the size of eQVzz/h, for the isotope's tabulated quadrupole moment Q (Stone, IAEA, INDC(NDS)-0833, 2021). A site's number counts its element's sites in the structure's order.", "Spin–orbit coupling is left out, which can move the gradients at and beside Ta and W. In our tests it moved some heavy elements' by next to nothing, and Bi's in Bi₂Se₃ by over half.", "We haven't compared a gradient at W with measurement, so the known error doesn't cover it."], "caution": "Some of these results are doubtful; see the notes after them.", "values": {"sites": {"Ti1": {"Vzz_1e21_V_per_m2": -1.76, "asymmetry": 0.25, "Vzz_axis": "along its bonds to Ti and W", "isotope": "49Ti", "quadrupole_coupling_size_MHz": 10.5, "highest_NQR_line_MHz": 2.24}, "Ti2": {"Vzz_1e21_V_per_m2": -2.63, "asymmetry": 0.59, "Vzz_axis": "along its bonds to Ta and W", "isotope": "49Ti", "quadrupole_coupling_size_MHz": 15.7, "highest_NQR_line_MHz": 3.25}, "Ti3": {"Vzz_1e21_V_per_m2": -0.46, "asymmetry": 0.78, "Vzz_axis": "at 65° to its shortest bond (to W)", "isotope": "49Ti", "quadrupole_coupling_size_MHz": 2.76, "highest_NQR_line_MHz": 0.553}, "Ta": {"Vzz_1e21_V_per_m2": 10.0, "asymmetry": 0.04, "isotope": "181Ta", "quadrupole_coupling_size_MHz": 769, "highest_NQR_line_MHz": 165}, "W": {"Vzz_1e21_V_per_m2": 7.72, "asymmetry": 0.87}}}, "structure": {"cell": {"a": 9.74, "b": 4.561, "c": 7.974, "beta": 106.95}, "sites": [["Ti", "4i", 0.1413, 0, 0.0764], ["Ti", "4i", 0.2347, 0, 0.7676], ["Ti", "4i", 0.3426, 0, 0.4554], ["Ta", "4i", 0.454, 0, 0.1573], ["W", "4i", 0.0478, 0, 0.3604]], "relaxed_in": "r²SCAN", "starting_structure": "a calculated one from the Alexandria database"}, "ground_state": {"method": "r²SCAN", "program": "dft", "energy_above_hull_meV_per_atom": 63, "magnetic_order": "none"}, "notes_on_the_results": {"notes": ["At Ta and W, a coarser mesh of k-points may change the gradient by up to a quarter, or by 0.04 × 10²¹ V/m² where it is small.", "Where the asymmetry is near 1, Vzz's sign and axis say little."]}, "run_times": {"this_property": ["r²SCAN single point with electric field gradients, 2 runs (10 atoms): 24 s (1,152 k-points) and 42 s (2,592 k-points) on 16 vCPUs (AMD EPYC)."]}}